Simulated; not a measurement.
{"formula": "Na3CePu3S8", "space_group": "R-3m", "property": "electric field gradients and quadrupole couplings", "method": {"name": "r²SCAN+rVV10", "program": "dft", "known_error": "In our tests on 74 crystals, none a known magnet or with a U, 83 quadrupole couplings lay typically 10% from the measured ones, but small ones can be far off, and in four salts with nearly degenerate d orbitals Fe's Mössbauer splittings were mostly 1.6 to 3 times too large."}, "notes": ["The gradients are for atoms at rest. Vzz is the tensor's principal value of largest size. A coupling is the size of eQVzz/h, for the isotope's tabulated quadrupole moment Q (Stone, IAEA, INDC(NDS)-0833, 2021). A site's number counts its element's sites in the structure's order.", "Spin–orbit coupling is left out, which can move the gradients at and beside Ce and Pu. In our tests it moved some heavy elements' by next to nothing, and Bi's in Bi₂Se₃ by over half.", "The gradients are those of the magnetic state, whose order, uneven filling of the orbitals or slight distortion can give a site a gradient or an asymmetry that the structure's symmetry forbids. Where it makes a site's atoms differ, the largest is given. An NQR line leaves out the hyperfine field of that order, which would split it.", "The remaining notes are on the crystal's structure and ground state.", "r²SCAN leaves the 4f electron of trivalent Ce at the Fermi level, which can make an insulator a metal. A partly filled 4f shell has several states in r²SCAN, and a calculation can end in one that is up to 0.1 eV per atom above the lowest.", "A partly filled 5f shell has several states in r²SCAN, and a calculation can end in one that is up to 0.1 eV per atom above the lowest, with another gap and another ranking of the magnetic orders.", "r²SCAN puts the filled 5f levels of plutonium too high and the empty ones too low, so the real gap may be much wider than r²SCAN's.", "r²SCAN+rVV10 can choose the wrong magnetic order, or give one to a crystal that really has none."], "caution": "The crystal's structure or ground state is in some doubt; see the notes after the results.", "values": {"sites": {"Na": {"Vzz_1e21_V_per_m2": -0.069, "asymmetry": 0.1, "Vzz_axis": "at 71° to its shortest bond (to S)", "isotope": "23Na", "quadrupole_coupling_size_MHz": 0.173, "highest_NQR_line_MHz": 0.087}, "Ce": {"Vzz_1e21_V_per_m2": null}, "Pu": {"Vzz_1e21_V_per_m2": null}, "S1": {"Vzz_1e21_V_per_m2": -0.015, "asymmetry": 0.0, "isotope": "33S", "quadrupole_coupling_size_MHz": 0.025, "highest_NQR_line_MHz": 0.012}, "S2": {"Vzz_1e21_V_per_m2": -1.21, "asymmetry": 0.33, "isotope": "33S", "quadrupole_coupling_size_MHz": 2.03, "highest_NQR_line_MHz": 1.03}}}, "structure": {"cell": {"a": 8.148, "c": 19.433}, "sites": [["Na", "9d", 0.5, 0, 0.5], ["Ce", "3a", 0, 0, 0], ["Pu", "9e", 0.5, 0, 0], ["S", "6c", 0, 0, 0.2559], ["S", "18h", 0.1696, 0.8304, 0.5911]], "relaxed_in": "r²SCAN+rVV10", "starting_structure": "a calculated one from the Alexandria database"}, "ground_state": {"method": "r²SCAN+rVV10", "program": "dft", "energy_above_hull_meV_per_atom": 34, "magnetic_order": "ferromagnetic", "kind_of_order_is_decided_in_this_method": false}, "notes_on_the_results": {"notes": ["In 10²¹ V/m², Vzz comes out as +7.12 (asymmetry 0.00) at Ce and +17.6 (asymmetry 0.02) at Pu. That isn't given as a value, since the f shell may be partly filled, and this calculation can't be relied on for which of its orbitals are filled.", "Among the atoms of Na, Vzz lies along 3 different directions.", "The remaining notes are on the crystal's structure and ground state.", "The ground state's moments on plutonium are the spins alone, without the orbital moments that spin–orbit coupling brings. The real moments on plutonium, and their order, may be quite different, or they may vanish.", "The magnetic order is undecided, since the lowest states are too close to rank with confidence."]}, "run_times": {"this_property": ["r²SCAN+rVV10 single point with electric field gradients (15 atoms, 128 k-points, spin-polarised): 49 s on 16 vCPUs (Intel Xeon)."]}}